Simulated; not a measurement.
{"formula": "Ba2BeNpS5", "space_group": "Cmc2_1", "property": "relaxed structure and formation energy", "method": {"name": "r²SCAN+rVV10", "program": "dft", "known_error": "On compounds of Pa to Cm in our tests, with or without rVV10, it missed over 50 measured formation enthalpies by 0.07 to 0.08 eV per atom and 147 volumes by 2.2% on average."}, "notes": ["A learned potential took the relaxation's first steps, and DFT finished it. No distortion of lower symmetry was looked for, except any that an order of spins or orbitals brings, so the crystal may be unstable against one.", "The values with spin–orbit coupling rest on a further run, with no atom moved and the spins started along c. All the others leave it out. With Pa to Cm we haven't tested the coupling's effect on the formation energy against measurement, and it can differ much between functionals and between programs.", "The hull is built from a list of measured and predicted phases of these elements, in the same method. Most of those were relaxed by a learned potential and then loosely by DFT, which in a few left the potential's cell as it was.", "In our tests the cohesive energies of Th to Cm missed by up to 1 eV per atom.", "A label such as Ba1 counts that element's sites, in the structure's order.", "The formation energy is relative to bcc Ba, hcp Be, α-Np and orthorhombic S₈.", "Our list of phases has no other structure of this formula, so none was compared.", "A partly filled 5f shell has several states in r²SCAN, and a calculation can end in one that is up to 0.1 eV per atom above the lowest, with another gap and another ranking of the magnetic orders.", "The moments on neptunium are the spins alone, without the orbital moment, which opposes the spin and is usually as large or larger. The real moments on neptunium, and their order, may be quite different, or they may vanish.", "Neptunium has no stable isotope, so this crystal is radioactive.", "With spin–orbit coupling a gap in r²SCAN+rVV10 is usually too narrow, so it needn't be nearer the real one than the gap without.", "r²SCAN+rVV10 can choose the wrong magnetic order, or give one to a crystal that really has none."], "caution": "Some of these results are doubtful; see the notes after them.", "values": {"formation_energy_eV_per_atom": -1.978, "energy_above_hull_meV_per_atom": 43, "cohesive_energy_eV_per_atom": 5.16, "band_gap_eV": 1.42, "gap_is_direct": false, "least_direct_gap_eV": 1.5, "density_g_per_cm3": 4.96, "volume_Å3_per_atom": 25.35, "magnetic_order": "antiferromagnetic", "kind_of_order_is_decided_in_this_method": true, "net_moment_μB_per_formula_unit": 0.0, "formation_energy_with_spin_orbit_eV_per_atom": -1.975, "band_gap_with_spin_orbit_eV": 1.19, "dimensions_of_bonding": 3, "is_polar": true, "nearest_neighbours_Å": {"Be–S": 2.02, "Np–S": 2.61, "Ba–S": 3.05}, "neighbours": {"Ba1": "8 S at 3.07 to 3.63 Å [1 more S at 4.22 Å]", "Ba2": "8 S at 3.05 to 3.51 Å", "Be": "4 S (1 at 2.02, 1 at 2.18 and 2 at 2.34 Å) [BeS₄ tetrahedron, uneven bonds, angles 104 to 120°]", "Np": "6 S at 2.61 to 2.76 Å [NpS₆ octahedron, angles 82 to 97°]", "S1": "2 Be at 2.34 Å (120° apart), 1 Np at 2.66 Å and 2 Ba at 3.51 and 3.63 Å", "S2": "2 Np at 2.72 Å (97° apart) and 3 Ba at 3.27 Å", "S3": "1 Be at 2.18 Å, 2 Np at 2.76 Å and 3 Ba (2 at 3.41 and 1 at 3.44 Å)", "S4": "1 Np at 2.61 Å and 4 Ba (2 at 3.13 and 2 at 3.14 Å)", "S5": "1 Be at 2.02 Å and 4 Ba (2 at 3.05 and 2 at 3.07 Å)"}, "shortest_distances_of_other_pairs_Å": {"Be–Np": 3.39, "Ba–Be": 3.67}, "lowest_mixture_of_other_formulas": [{"formula": "Ba4NpS6", "space_group": "R-3c", "share_of_atoms": 0.407, "formation_energy_eV_per_atom": -2.325, "structure_is_by_analogy": true}, {"formula": "BaNpS3", "space_group": "Pnma", "share_of_atoms": 0.37, "formation_energy_eV_per_atom": -2.157, "structure_is_by_analogy": true}, {"formula": "BeS", "space_group": "F-43m", "share_of_atoms": 0.222, "formation_energy_eV_per_atom": -1.237, "structure_is_from": "the Materials Project"}], "energy_above_that_mixture_meV_per_atom": 43}, "structure": {"cell": {"a": 4.067, "b": 17.366, "c": 12.924}, "sites": [["Ba", "4a", 0, 0.1152, 0], ["Ba", "4a", 0, 0.1234, 0.3526], ["Be", "4a", 0, 0.4419, 0.2763], ["Np", "4a", 0, 0.1901, 0.6643], ["S", "4a", 0, 0.0383, 0.6903], ["S", "4a", 0, 0.3028, 0.0247], ["S", "4a", 0, 0.3185, 0.3083], ["S", "4a", 0, 0.34, 0.6748], ["S", "4a", 0, 0.5001, 0.4115]], "relaxed_in": "r²SCAN+rVV10", "before_relaxation": {"source": "a calculated one from the Alexandria database", "space_group": "Cmc2_1", "cell": {"a": 4.077, "b": 17.64, "c": 13.061}, "sites": [["Ba", "4a", 0, 0.1182, 0], ["Ba", "4a", 0, 0.121, 0.3552], ["Be", "4a", 0, 0.437, 0.2755], ["Np", "4a", 0, 0.1912, 0.667], ["S", "4a", 0, 0.0426, 0.6918], ["S", "4a", 0, 0.3042, 0.0301], ["S", "4a", 0, 0.3163, 0.308], ["S", "4a", 0, 0.3395, 0.6764], ["S", "4a", 0, 0.4962, 0.4092]]}}, "notes_on_the_results": {"notes": ["Through its 8 S, Ba1 shares faces with 3 Ba, edges with 3 Ba, 2 Be and 3 Np, and corners with 4 Ba, 2 Be and 3 Np. Through its 8 S, Ba2 shares faces with 3 Ba, edges with 3 Ba, 2 Be and 3 Np, and corners with 4 Ba, 1 Be and 3 Np. Through its 4 S, Be shares edges with 4 Ba and 2 Np, and corners with 3 Ba and 2 Be (Be–S–Be 120°). Through its 6 S, Np shares edges with 6 Ba, 2 Be and 2 Np, and corners with 6 Ba.", "Its gap is called direct or indirect in the zone of the magnetic cell, which is twice as large as the crystal's primitive cell and folds its bands. r²SCAN puts the filled 5f levels of neptunium too high and the empty ones too low, so the real gap may be much wider than r²SCAN's.", "Its band edges weren't searched for again with spin–orbit coupling, so its gap with that may be too wide."]}, "run_times": {"relaxation_and_ground_state": ["The learned potential PET-OMat, first guess at the structure, which DFT may not use (18 atoms): 13 s on 4 vCPUs (AMD EPYC).", "r²SCAN+rVV10 single point, 3 runs (18 atoms, 24 k-points): from 59 s (light settings) to 3.7 min (spin-polarised) on 4 vCPUs (Intel Xeon), summing to 7.2 min.", "r²SCAN+rVV10 single point, 10 runs (spin-polarised): from 32 s (18 atoms, 48 k-points, light settings) to 15 min (36 atoms, 48 k-points) on 16 vCPUs, summing to 28 min.", "r²SCAN+rVV10 relaxation, 2 runs (spin-polarised): 7.0 min (18 atoms, 81 k-points, 8 steps) and 7.6 min (36 atoms, 12 k-points, 6 steps) on 16 vCPUs (Intel Xeon).", "r²SCAN+rVV10 single point with band energies, 3 runs (36 atoms, spin-polarised): from 4.5 min (8 k-points, bands at 12 k-points) to 20 min (48 k-points, bands at 42 k-points) on 16 vCPUs, summing to 32 min.", "r²SCAN+rVV10+SOC single point with band energies (36 atoms, 8 k-points, bands at 12 k-points): 10 min on 16 vCPUs (AMD EPYC).", "Together these used 23 vCPU-hours."]}}